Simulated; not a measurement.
{"material": "amorphous Ge₂₇S₃₀Se₂₈Te₁₅", "family": "selector and phase-change alloys", "design": {"base": "Ge", "second": "Se", "second_percent": 28, "third": "Te", "third_percent": 15, "fourth": "S", "fourth_percent": 30}, "nominal_atomic_percent": {"Ge": 27.0, "S": 30.0, "Se": 28.0, "Te": 15.0}, "method": "One cell of this glass, which learned potentials quenched from the melt and DFT then relaxed. One cell's values scatter about the glass's. The melts were cooled under a load, which was chosen to bring six trial glasses near their measured densities. So fast a quench leaves more disorder than a real glass has, and the composition may really crystallise or unmix. VASP then calculated the cells in r²SCAN+rVV10 at one k-point, without spin. A cell counts as relaxed if no force is over 0.15 eV/Å. A learned potential proposes how the ions follow a strain or a field, and directions in which it slides are pinned. That can leave one cell's modulus a fifth too high. The moduli are Voigt's averages, an upper bound. Neighbours are counted within 0.4 Å of the sum of their covalent radii but not across four-membered rings, and their means are over the atoms. The mean bond length averages each kind of bond's median. The formation energy is from the elements' crystals and molecules, whose runs had their own cutoff and k-meshes, with no correction. The electrons' responses are plain r²SCAN's. The spectrum is of independent electrons on a finer mesh, with the empty bands raised by HSE06's shift. Tauc's line is fitted where α is 100,000 to 400,000 per cm. The index is at 1550 nm, from that spectrum alone. The index leaves out the defects' absorption, below the Tauc gap or under 0.25 eV in r²SCAN. A nearly gapless cell's index can be a fifth from the others'.", "check_against_measurements": {"summary": "Against measurements on chalcogenide films and glasses, this method's mean error, and its root-mean-square error in a change, were: density 3% low and 4% (32 cases, and 1 with no value); Young's modulus 14% low and 20% (32 cases); index 7% high and 11% (18 cases); dielectric constant κ 4% high and 24% (8 cases, and 2 with no value); Tauc gap 22% low and 29% (27 cases). Over amorphous materials of all sorts, they were 1% high and 2% for 50 bond lengths, and 1% high and 13% for 53 coordination numbers. Between like materials the Tauc gap did no better than predicting no change. There were too few cases to judge dielectric constant κ. No formation energy or thermal conductivity was compared.", "properties": {"density": {"bar": "met", "least_change_taken_as_resolved": "10%"}, "Young's modulus": {"bar": "missed, with an error in a change of 20%, against a bar of 13% and 44% for predicting no change", "least_change_taken_as_resolved": "22%"}, "refractive index": {"bar": "missed, with an error in a change of 11%, against a bar of 3.5% and 22% for predicting no change", "least_change_taken_as_resolved": "13%"}, "mean bond length": {"bar": "missed, with an error in a change of 2.7% among films, against a bar of 2% and 22% for predicting no change", "least_change_taken_as_resolved": "4%"}, "mean coordination number": {"bar": "missed, with an error in a change of 13% (15% among films), against a bar of 10% and 69% for predicting no change", "least_change_taken_as_resolved": "17%"}}, "failed": {"Tauc gap, between like materials": "an error in a change of 29%, against a bar of 9% and 24% for predicting no change"}}, "atoms_in_the_cell": {"Ge": 27, "S": 30, "Se": 28, "Te": 15}, "density_g_per_cm3": 3.836, "youngs_modulus_gpa": 13.195, "mean_coordination": 2.56, "mean_bond_length_angstrom": 2.363, "formation_energy_ev_per_atom": -0.176, "static_dielectric_constant": 8.694, "refractive_index": 2.46, "tauc_gap_ev": 1.638, "bulk_modulus_gpa": 10.687, "shear_modulus_gpa": 5.098, "electronic_dielectric_constant": 5.907, "hse06_gap_between_levels_at_gamma_ev": 1.411, "failures": [], "structure_from_the_learned_potential": {"cubic_cell_side_angstrom": 14.48, "positions_angstrom": {"Ge": [[2.381, 6.766, 7.885], [10.493, 5.979, 6.953], [6.565, 11.616, 2.682], [11.511, 0.617, 0.14], [14.32, 5.75, 0.921], [2.529, 13.229, 12.882], [4.396, 2.879, 4.562], [13.958, 1.548, 7.788], [4.998, 4.174, 12.404], [4.624, 1.174, 11.786], [12.443, 9.239, 11.847], [12.189, 7.813, 0.964], [1.942, 3.916, 2.687], [13.677, 11.336, 0.048], [9.327, 4.523, 4.749], [11.675, 12.76, 2.921], [3.425, 6.135, 0.48], [2.49, 14.034, 9.51], [1.409, 9.985, 12.135], [4.785, 5.442, 9.14], [6.212, 8.567, 0.507], [10.996, 7.651, 9.823], [6.565, 3.397, 6.478], [8.628, 13.502, 0.802], [12.607, 13.818, 6.284], [1.711, 12.036, 6.568], [8.87, 6.451, 1.641]], "S": [[0.778, 9.632, 14.211], [11.472, 4.751, 5.402], [5.342, 6.035, 11.229], [2.98, 5.901, 2.662], [2.49, 11.954, 8.671], [6.332, 10.836, 0.622], [14.121, 7.647, 2.097], [5.168, 1.644, 6.25], [4.397, 14.267, 13.503], [5.56, 4.742, 5.026], [8.076, 10.542, 3.974], [10.073, 11.96, 1.554], [5.218, 4.89, 0.019], [9.404, 1.077, 0.727], [12.348, 5.874, 14.377], [4.664, 0.019, 9.862], [12.691, 7.126, 11.164], [12.412, 0.053, 8.427], [4.683, 11.567, 3.814], [11.648, 7.719, 7.666], [1.272, 14.264, 11.353], [8.559, 2.679, 5.778], [10.006, 4.673, 8.708], [4.88, 2.203, 2.486], [2.679, 13.785, 5.563], [11.75, 9.514, 13.988], [6.991, 13.754, 2.278], [4.596, 7.261, 7.854], [14.263, 3.96, 2.254], [3.237, 11.29, 12.081]], "Se": [[2.101, 3.146, 4.906], [13.515, 3.732, 8.625], [6.6, 3.968, 8.751], [12.713, 0.293, 2.155], [2.545, 4.708, 9.012], [13.619, 1.297, 5.434], [1.492, 5.585, 13.708], [8.478, 6.494, 5.796], [10.401, 8.07, 2.486], [1.077, 8.427, 8.938], [9.061, 6.268, 9.916], [11.973, 2.852, 13.959], [1.076, 13.327, 0.255], [2.073, 7.976, 11.103], [8.002, 12.772, 13.069], [13.816, 2.682, 12.541], [13.969, 10.842, 10.996], [1.827, 1.369, 8.181], [6.603, 2.417, 12.188], [3.871, 8.438, 0.158], [10.671, 13.14, 5.102], [1.242, 6.33, 5.844], [10.484, 9.816, 10.597], [3.046, 2.941, 11.849], [13.832, 11.796, 6.388], [9.076, 4.217, 2.444], [6.745, 7.251, 2.392], [2.969, 2.255, 1.356]], "Te": [[0.065, 8.58, 5.864], [11.939, 13.36, 12.725], [13.402, 10.868, 2.732], [6.564, 10.338, 5.867], [6.189, 13.163, 6.18], [8.901, 5.977, 13.566], [7.966, 8.484, 13.078], [9.538, 14.243, 11.66], [2.429, 9.896, 5.288], [2.981, 12.15, 1.852], [8.494, 9.823, 7.83], [7.159, 11.453, 9.574], [12.112, 3.186, 10.652], [1.607, 13.941, 3.477], [8.014, 13.645, 8.171]]}}, "structure_relaxed_by_dft": {"cubic_cell_side_angstrom": 14.503, "positions_angstrom": {"Ge": [[2.332, 6.819, 7.945], [10.499, 5.882, 6.972], [6.602, 11.704, 2.581], [11.582, 0.611, 14.487], [14.343, 5.744, 0.962], [2.538, 13.203, 12.94], [4.336, 2.86, 4.681], [13.943, 1.543, 7.694], [4.989, 4.162, 12.493], [4.612, 1.145, 11.837], [12.484, 9.184, 11.925], [12.228, 7.828, 1.016], [1.938, 3.922, 2.743], [13.733, 11.402, 0.018], [9.242, 4.501, 4.76], [11.662, 12.782, 2.802], [3.423, 6.141, 0.518], [2.499, 14.008, 9.543], [1.4, 9.965, 12.19], [4.731, 5.496, 9.253], [6.206, 8.609, 0.52], [11.084, 7.519, 9.887], [6.504, 3.419, 6.586], [8.649, 13.606, 0.648], [12.627, 13.809, 6.188], [1.701, 12.046, 6.612], [8.88, 6.489, 1.681]], "S": [[0.751, 9.616, 14.266], [11.413, 4.663, 5.361], [5.325, 6.056, 11.353], [2.935, 5.931, 2.697], [2.524, 11.935, 8.717], [6.287, 10.886, 0.543], [14.165, 7.636, 2.148], [5.075, 1.675, 6.436], [4.395, 14.27, 13.576], [5.506, 4.746, 5.113], [8.22, 10.696, 3.81], [10.09, 12.021, 1.368], [5.198, 4.844, 0.106], [9.476, 1.144, 0.585], [12.353, 5.868, 14.474], [4.668, 0.012, 9.894], [12.806, 7.074, 11.235], [12.299, 0.137, 8.283], [4.811, 11.613, 3.842], [11.775, 7.524, 7.731], [1.305, 14.263, 11.415], [8.473, 2.667, 5.823], [9.966, 4.562, 8.715], [4.859, 2.185, 2.607], [2.632, 13.825, 5.644], [11.706, 9.463, 14.026], [7.0, 13.845, 2.121], [4.561, 7.303, 7.952], [14.288, 3.92, 2.247], [3.243, 11.26, 12.131]], "Se": [[2.053, 3.221, 4.997], [13.556, 3.778, 8.459], [6.574, 4.049, 8.848], [12.735, 0.271, 2.036], [2.489, 4.774, 9.137], [13.757, 1.193, 5.313], [1.485, 5.63, 13.752], [8.473, 6.486, 5.852], [10.445, 8.06, 2.551], [1.001, 8.497, 8.957], [9.114, 6.176, 9.958], [12.145, 2.84, 13.84], [1.11, 13.311, 0.308], [2.011, 7.958, 11.126], [8.024, 12.904, 12.928], [13.965, 2.635, 12.412], [13.971, 10.849, 11.078], [1.739, 1.391, 8.351], [6.588, 2.399, 12.281], [3.858, 8.445, 0.222], [10.685, 13.144, 4.992], [1.223, 6.379, 5.89], [10.51, 9.681, 10.647], [3.043, 2.927, 11.904], [13.815, 11.779, 6.561], [8.943, 4.221, 2.461], [6.773, 7.345, 2.429], [2.967, 2.234, 1.46]], "Te": [[0.047, 8.632, 5.918], [11.924, 13.393, 12.579], [13.397, 10.893, 2.695], [6.789, 10.49, 5.768], [6.245, 13.259, 6.199], [8.908, 6.016, 13.629], [7.994, 8.525, 13.144], [9.565, 14.409, 11.555], [2.357, 9.971, 5.195], [3.072, 12.239, 1.896], [8.841, 9.988, 7.632], [7.344, 11.386, 9.444], [12.24, 3.222, 10.538], [1.541, 13.905, 3.553], [8.04, 13.744, 8.252]]}}, "run_times": ["melt and quench on a learned NEP in LAMMPS, and an anneal on PET-MAD-S 1.6, 6 runs (100 atoms): 713 to 1,159 s each on 4 vCPUs (AMD EPYC, Intel Xeon).", "r²SCAN+rVV10 relaxation in VASP, 6 runs (100 atoms): 582 to 1,425 s each on 16 vCPUs (AMD EPYC, Intel Xeon).", "r²SCAN response to a field in VASP, 4 runs (100 atoms): 1,890 to 3,670 s each on 16 vCPUs (AMD EPYC, Intel Xeon).", "r²SCAN+rVV10 force constants in VASP, 4 runs (100 atoms): 702 to 791 s each on 16 vCPUs (AMD EPYC, Intel Xeon).", "r²SCAN+rVV10 elastic constants in VASP, 6 runs (100 atoms): 778 to 1,874 s each on 16 vCPUs (AMD EPYC, Intel Xeon).", "HSE06 levels in VASP, 4 runs (100 atoms): 182 to 239 s each on 16 vCPUs (AMD EPYC).", "r²SCAN optical spectrum in VASP, 4 runs (100 atoms): 475 to 1,326 s each on 16 vCPUs (AMD EPYC, Intel Xeon)."]}